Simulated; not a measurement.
{"formula": "C2H4AgN5O5", "space_group": "Cc", "property": "Pockels effect", "method": {"name": "r²SCAN perturbation theory for χ⁽²⁾, the Raman tensors and the Born charges, and r²SCAN+rVV10 finite displacements for the vibrations at Γ, in a clamped cell at 0 K and at low optical frequency", "program": "The DFT code, with our own scripts for combining those by Veithen, Gonze and Ghosez's formula", "known_error": "In our tests on ten bulk crystals with gaps over 1.5 eV in r²SCAN, a main entry was typically 16% from the measured one and 0.6 to 1.3 times it, but three or four times off against films of AlN and GaN, and other entries were rougher."}, "notes": ["r is in Voigt's notation, with x along a, y along b and z normal to both. Symmetry gives the entries that aren't listed, and all change sign in the inverted crystal.", "Each largest value is over all polarisations of the light and directions of the field. The field's sense, which isn't given, is the one that makes r positive, and its parts' signs follow that.", "A field E changes the refractive index n by −n³rE/2.", "The groups that contain hydrogen are held in one orientation here. In a real crystal such groups often turn or are disordered, which can average their share of the effect away.", "The electrons' and the ions' parts are given for the six largest entries only.", "The remaining notes are on the crystal's structure and ground state.", "r²SCAN+rVV10 puts Cu's and Ag's filled d levels too high, so such a compound's gap is typically 0.6 to 1.1 eV too narrow, and can close."], "values": {"largest_r_pm_per_V": 5.27, "largest_n3r_pm_per_V": 28.5, "largest_n3r_over_the_permittivity_along_the_field_pm_per_V": 4.95, "of_the_largest_r": {"light_polarised": "at θ = 65° from z and φ = 0° from x", "field": "at θ = 65° from z and φ = 180° from x", "electrons_part_pm_per_V": 1.33, "ions_part_pm_per_V": 3.94, "clamped_permittivity_along_the_field": 5.75, "vibrations_that_give_most": [{"frequency_cm-1": 37, "part_pm_per_V": 1.14, "kinetic_energy": "76% on Ag and 13% on O"}, {"frequency_cm-1": 49, "part_pm_per_V": 0.74, "kinetic_energy": "56% on Ag, 19% on N and 16% on O"}, {"frequency_cm-1": 95, "part_pm_per_V": 0.71, "kinetic_energy": "58% on O, 24% on N and 13% on Ag"}]}, "r_pm_per_V": {"r11": 4.32, "r53": -2.45, "r42": 2.2, "r51": 1.9, "r31": -1.18, "r33": -1.08, "r23": 0.56, "r62": 0.38, "r21": -0.35, "r13": -0.14}, "electrons_parts_pm_per_V": {"r11": 1.49, "r53": 0.59, "r42": -0.47, "r51": 0.61, "r31": 0.7, "r33": -0.53}, "ions_parts_pm_per_V": {"r11": 2.83, "r53": -3.04, "r42": 2.68, "r51": 1.29, "r31": -1.88, "r33": -0.56}, "refractive_indices_for_light_polarised": {"along b": 1.628, "at θ = 9° from z and φ = 0° from x": 1.665, "at θ = 81° from z and φ = 180° from x": 1.791}}, "structure": {"cell": {"a": 9.92, "b": 12.401, "c": 5.358, "beta": 91.79}, "sites": [["Ag", "4a", -0.0053, 0.0867, -0.0057], ["C", "4a", 0.0799, 0.3245, 0.7015], ["C", "4a", 0.187, 0.3999, 0.3729], ["O", "4a", 0.0647, 0.2827, 0.9048], ["O", "4a", 0.101, 0.106, 0.506], ["O", "4a", 0.2229, 0.0389, 0.0064], ["O", "4a", 0.2763, 0.425, 0.2306], ["O", "4a", 0.3197, 0.1181, 0.5049], ["N", "4a", 0.051, 0.4166, 0.3408], ["N", "4a", 0.203, 0.3495, 0.6004], ["N", "4a", 0.215, 0.0631, 0.5066], ["N", "4a", 0.3277, 0.3315, 0.7167], ["N", "4a", 0.4849, 0.1423, 0.0272], ["H", "4a", 0.0094, 0.4049, 0.1661], ["H", "4a", 0.3234, 0.3582, 0.8969], ["H", "4a", 0.3456, 0.2505, 0.7129], ["H", "4a", 0.3961, 0.1085, 0.0815]], "relaxed_in": "r²SCAN+rVV10", "starting_structure": "a measured one from the Crystallography Open Database"}, "ground_state": {"method": "r²SCAN+rVV10", "program": "dft", "energy_above_hull_meV_per_atom": 408, "magnetic_order": "none"}, "notes_on_the_results": {"notes": ["The electrons' response keeps r²SCAN's own gap, which is about 3.2 eV on its k-mesh, though a mesh can miss the band edges. The cell is clamped, as above its acoustic resonances, so the part that a piezoelectric strain adds is left out.", "An assumed error of 0.06 eV/Å² in the force constants could change the largest r by about 0.86 pm/V.", "The product n³r is largest for about the same light and field as r.", "The ratio of n³r to the clamped permittivity along the field is largest for about the same light and field as r.", "The remaining notes are on the crystal's structure and ground state.", "Its volume ends 6% smaller than in the measured structure from which it began. The calculation leaves out thermal and zero-point expansion."]}, "run_times": {"this_property": ["r²SCAN DFPT Raman tensors and χ⁽²⁾ with their ground state (34 atoms, 12 k-points, 36-point k-mesh for the density and further k-points of its own for the field's response): 68 s on 16 vCPUs (AMD EPYC).", "r²SCAN+rVV10 finite-difference Γ-point phonons with their ground state (34 atoms, 30 k-points): 15 min on 16 vCPUs (Intel Xeon).", "r²SCAN DFPT permittivity and Born charges with their ground state (34 atoms, 30 k-points, further k-points of its own for the field's response): 42 s on 16 vCPUs (Intel Xeon).", "Together these used 4.6 vCPU-hours."]}}